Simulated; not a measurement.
{"formula": "Ca3SbBO3", "space_group": "P6_3/mmc", "property": "electronic permittivity and Born charges", "method": {"name": "HSE06 perturbation theory, with the ions held, on the structure from r²SCAN", "program": "dft", "known_error": "In our tests of HSE06 on 19 crystals without moments, the electronic permittivity was typically 2% from the measured one, and at worst 35% too low."}, "notes": ["The indices and the reflectance, at normal incidence, hold well below the gap and above the vibrations, and the polarisability is by Clausius and Mossotti's relation. A single permittivity is a mean over directions, and the single index and the reflectance follow from the mean electronic permittivity. The principal indices are listed lowest first, and the birefringence is their spread.", "Tensors have x along a and y in the plane of a and b, and a Born tensor is that of the atom at its site's listed position, with a row for each direction of the field. An element's sites are numbered in the structure's order.", "The structure's stability wasn't tested in HSE06.", "The values leave out spin–orbit coupling.", "The remaining notes are on the crystal's structure and ground state.", "The gap in r²SCAN is typically 20 to 30% too narrow, by our tests.", "With spin–orbit coupling a gap in r²SCAN is usually too narrow, so it needn't be nearer the real one than the gap without."], "values": {"electronic_permittivity": 4.86, "refractive_index": 2.2, "principal_refractive_indices": [2.115, 2.246, 2.246], "birefringence": 0.131, "reflectance_below_the_gap": 0.141, "electronic_polarisability_Å3_per_formula_unit": 19.6, "electronic_permittivity_tensor": [[5.05, 0, 0], [0, 5.05, 0], [0, 0, 4.47]], "born_charges_e": [{"site": "Ca1", "mean": 2.37, "tensor": [[2.15, 0, 0], [0, 2.15, 0], [0, 0, 2.81]]}, {"site": "Ca2", "mean": 2.3, "tensor": [[2.29, 0, 0], [0, 2.29, 0], [0, 0, 2.3]]}, {"site": "Sb", "mean": -2.5, "tensor": [[-2.61, 0, 0], [0, -2.61, 0], [0, 0, -2.27]]}, {"site": "B", "mean": 2.31, "tensor": [[3.05, 0, 0], [0, 3.05, 0], [0, 0, 0.83]]}, {"site": "O", "mean": -2.26, "tensor": [[-2.1, 0, 0], [0, -2.69, 0], [0, 0, -1.99]]}]}, "structure": {"cell": {"a": 5.132, "c": 12.781}, "sites": [["Ca", "2b", 0, 0, 0.25], ["Ca", "4f", "1/3", "2/3", 0.6135], ["Sb", "2a", 0, 0, 0], ["B", "2c", "1/3", "2/3", 0.25], ["O", "6h", 0.4879, 0.9758, 0.25]], "relaxed_in": "r²SCAN", "starting_structure": "a calculated one, made by putting other elements into a structure from the Materials Project or the Crystallography Open Database and relaxing it with the learned potential PET-OMat"}, "ground_state": {"method": "r²SCAN", "program": "dft", "energy_above_hull_meV_per_atom": 0, "magnetic_order": "none"}, "run_times": {"this_property": ["HSE06 single point (16 atoms, 32 k-points): 17 s on 16 vCPUs (AMD EPYC).", "HSE06 DFPT permittivity and Born charges with their ground state (16 atoms, 32 k-points, further k-points of its own for the field's response): 2.0 min on 32 vCPUs (AMD EPYC).", "Together these used 70 vCPU-minutes."]}}